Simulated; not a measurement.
{"formula": "TbSb3S6", "space_group": "P2_1/m", "property": "relaxed structure and formation energy", "method": {"name": "r²SCAN+rVV10", "program": "our DFT code", "known_error": "On crystals of molecules or chains in our tests, it missed measured formation enthalpies by 0.07 eV per atom and volumes by 3% on average. Its competing phases and elements may have used any of our builds. Put on one zero, their energies agreed within 0.13 meV per atom in nine of ten, but about one magnetic run in fifty ended in another state."}, "notes": ["A learned potential took the relaxation's first steps, and DFT finished it. No distortion of lower symmetry was looked for, except any that an order of spins or orbitals brings, so the crystal may be unstable against one.", "The values with spin–orbit coupling rest on a further run, with no atom moved. All the others leave it out.", "The hull is built from a list of measured and predicted phases of these elements, in the same method. Most of those were relaxed by a learned potential and then loosely by DFT, which in a few left the potential's cell as it was.", "A label such as Sb1 counts that element's sites, in the structure's order.", "Our list of phases has no other structure of this formula, so none was compared.", "Tb is calculated as trivalent, with its 4f electrons held in the core, so their moment and levels are left out. Its PAW file is pslibrary's, regenerated with an added f projector that was set by agreement with VASP.", "Holding 4f in the core leaves false steps in formation energy from one lanthanide to the next. The energy above the hull mostly cancels these steps. A frozen 4f shell overstates the lanthanides' contraction. In our r²SCAN tests against measured cells, insulators' volumes were typically 2% too large with Pr or Nd and 1 to 2% too small with Dy to Tm, against 0.5% too large with Y, La or Lu.", "Without spin–orbit coupling, a narrow gap in r²SCAN+rVV10 of a compound of Sb, Te, Hg or Tl can be too wide as well as too narrow.", "Its values with spin–orbit coupling are our DFT code's without it, plus the changes that VASP finds in r²SCAN, since our DFT code can't add it with our PAW files that hold 4f electrons in the core."], "structure": {"cell": {"a": 11.213, "b": 3.815, "c": 11.554, "beta": 98.73}, "sites": [["Tb", "2e", 0.1845, 0.25, 0.0236], ["Sb", "2e", 0.3363, 0.25, 0.4096], ["Sb", "2e", 0.5787, 0.25, 0.1653], ["Sb", "2e", 0.9798, 0.25, 0.7051], ["S", "2e", 0.1179, 0.25, 0.4409], ["S", "2e", 0.2722, 0.25, 0.7926], ["S", "2e", 0.6257, 0.25, 0.4468], ["S", "2e", 0.6233, 0.25, 0.964], ["S", "2e", 0.7928, 0.25, 0.7909], ["S", "2e", 0.9575, 0.25, 0.1106]], "relaxed_in": "r²SCAN+rVV10", "before_relaxation": {"source": "a calculated one from the Open Quantum Materials Database", "space_group": "P2_1/m", "cell": {"a": 11.489, "b": 3.853, "c": 11.855, "beta": 102.26}, "sites": [["Tb", "2e", 0.1852, 0.25, 0.0287], ["Sb", "2e", 0.3357, 0.25, 0.4179], ["Sb", "2e", 0.5924, 0.25, 0.1556], ["Sb", "2e", 0.9721, 0.25, 0.7134], ["S", "2e", 0.1195, 0.25, 0.4377], ["S", "2e", 0.2581, 0.25, 0.802], ["S", "2e", 0.6174, 0.25, 0.4381], ["S", "2e", 0.6226, 0.25, 0.9545], ["S", "2e", 0.7861, 0.25, 0.7885], ["S", "2e", 0.9623, 0.25, 0.1046]]}}, "values": {"formation_energy_eV_per_atom": -0.848, "energy_above_hull_meV_per_atom": 3, "band_gap_eV": 1.06, "gap_is_direct": true, "least_direct_gap_eV": 1.06, "density_g_per_cm3": 4.87, "volume_Å3_per_atom": 24.43, "magnetic_order_without_4f_moments": "none", "formation_energy_with_spin_orbit_eV_per_atom": -0.84, "band_gap_with_spin_orbit_eV": 1.04, "least_direct_gap_with_spin_orbit_eV": 1.04, "dimensions_of_bonding": 1, "is_polar": false, "nearest_neighbours_Å": {"Sb–S": 2.45, "Tb–S": 2.8}, "neighbours": {"Tb": "8 S at 2.80 to 2.98 Å", "Sb1 and Sb2": "6 S (3 at 2.45 to 2.53 and 3 at 3.16 to 3.21 Å) [SbS₃ trigonal pyramid]", "Sb3": "6 S (5 at 2.45 to 2.87 and 1 at 3.28 Å) [1 more S at 3.63 Å]", "S1": "3 Sb (1 at 2.53 and 2 at 2.67 Å)", "S2": "3 Sb (2 at 2.53 and 1 at 3.28 Å, the nearest two 98° apart) and 1 Tb at 2.98 Å", "S3": "4 Sb (2 at 2.52 and 2 at 3.21 Å, the nearest two 98° apart)", "S4 and S5": "3 Sb (1 at 2.45 and 2 at 3.16 to 3.18 Å) and 2 Tb at 2.85 to 2.86 Å", "S6": "3 Tb (2 at 2.80 and 1 at 2.87 Å) and 2 Sb at 2.87 Å"}, "shortest_distances_of_other_pairs_Å": {"Tb–Tb": 3.82, "Sb–Sb": 3.82}, "lowest_mixture_of_other_formulas": [{"formula": "Sb2S3", "space_group": "Pnma", "share_of_atoms": 0.75, "formation_energy_eV_per_atom": -0.319, "structure_is_from": "the Materials Project"}, {"formula": "Tb2S3", "space_group": "Pnma", "share_of_atoms": 0.25, "formation_energy_eV_per_atom": -2.447, "structure_is_from": "the Materials Project"}], "energy_above_that_mixture_meV_per_atom": 3}, "notes_on_the_results": {"notes": ["Through its 8 S, Tb shares faces with 2 Tb and 1 Sb, edges with 2 Tb and 6 Sb, and corners with 6 Sb. Through its 6 S, Sb1 shares edges with 1 Tb and 6 Sb, and corners with 2 Tb and 3 Sb (Sb–S–Sb 82 to 131°). Through its 6 S, Sb2 shares edges with 3 Tb and 4 Sb, and corners with 2 Tb and 5 Sb (Sb–S–Sb 82 to 131°). Through its 6 S, Sb3 shares a face with 1 Tb, edges with 2 Tb and 4 Sb, and corners with 2 Tb and 2 Sb (Sb–S–Sb 131°).", "The strongest bonds, judged by their lengths, form chains, and the shortest contact between those is Sb–S at 3.16 Å.", "The formation energy is relative to hcp Tb (taken without spin, though weak 5d moments would lower that metal by about 20 meV per atom in r²SCAN with 4f frozen), rhombohedral Sb and orthorhombic S₈.", "No moments survive from a start with parallel spins.", "The band gap is direct, at a point near k = (0.19, 0, 0.13). Here k is in the reciprocal axes of the conventional cell.", "In VASP's r²SCAN, the gap with spin–orbit coupling is 1.08 eV, against 1.10 eV without it."]}, "run_times": {"relaxation_and_ground_state": ["The learned potential PET-OMat, first guess at the structure, which DFT may not use (20 atoms): 13 s on 4 vCPUs (AMD EPYC).", "Our DFT code, r²SCAN+rVV10 single point (20 atoms, 20 k-points, spin-polarised): 12 s on 16 vCPUs (Intel Xeon).", "Our DFT code, r²SCAN+rVV10 relaxation, 2 runs (20 atoms): 22 s (90 k-points, 2 steps) and 28 s (20 k-points, 11 steps) on 16 vCPUs (Intel Xeon).", "Our DFT code, r²SCAN+rVV10 single point with band energies, 5 runs (20 atoms, 20 k-points): from 8 s (bands at 8 k-points) to 21 s (bands at 33 k-points) on 16 vCPUs (Intel Xeon), summing to 82 s."]}}